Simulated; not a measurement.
{"formula": "Rb4Cu3Br10", "space_group": "I4/mmm", "property": "band gap", "method": {"name": "HSE06, without phonons or spin–orbit coupling", "program": "dft", "known_error": "In our tests HSE06 left no gap in two magnets that are measured to have one of about 1 eV or more."}, "notes": ["The calculation keeps the crystal's symmetry, so it could miss a gap that needs orbitals or charges to order, or atoms to pair.", "The remaining notes are on the crystal's structure and ground state.", "Without a U, r²SCAN+rVV10 can turn an insulating oxide or halide with moments into a metal.", "r²SCAN+rVV10 can give a metal moments that are too large, or that the real one lacks, and can choose the wrong order."], "caution": "The crystal's structure or ground state is in some doubt; see the notes after the results.", "structure": {"cell": {"a": 5.096, "c": 37.082}, "sites": [["Rb", "4e", 0, 0, 0.2999], ["Rb", "4e", 0, 0, 0.4321], ["Cu", "2a", 0, 0, 0], ["Cu", "4e", 0, 0, 0.1393], ["Br", "4c", 0, 0.5, 0], ["Br", "4e", 0, 0, 0.0685], ["Br", "4e", 0, 0, 0.2081], ["Br", "8g", 0, 0.5, 0.136]], "relaxed_in": "r²SCAN+rVV10", "starting_structure": "a calculated one from the Alexandria database"}, "values": {"band_gap_eV": 0.0, "sizes_of_the_largest_moments_within_atomic_spheres_μB": {"Cu": 0.38, "Br": 0.11}}, "ground_state": {"method": "r²SCAN+rVV10", "program": "dft", "energy_above_hull_meV_per_atom": 11, "band_gap_eV": 0.0, "magnetic_order": "ferrimagnetic", "kind_of_order_is_decided_in_this_method": false}, "notes_on_the_results": {"notes": ["Neither spin has a gap at the Fermi level in HSE06.", "The remaining notes are on the crystal's structure and ground state.", "The magnetic order is undecided, since the lowest states are too close to rank with confidence."]}, "run_times": {"this_property": ["HSE06 single point with band energies (17 atoms, 49 k-points, bands at 5 k-points, spin-polarised): 74 s on 16 vCPUs (AMD EPYC).", "PBEsol+U single point (17 atoms, 9 k-points, spin-polarised): 5 s on 4 vCPUs (AMD EPYC).", "HSE06 single point (17 atoms, 49 k-points, spin-polarised): 2.2 min on 16 vCPUs (Intel Xeon).", "Together these used 56 vCPU-minutes."]}}